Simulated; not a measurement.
{"defect": "a vacancy of O", "passivant": "F", "place": "5.1 Å into the amorphous HfO₂ from interface 1, amorphous In₃GaZn₂O₈ under amorphous HfO₂", "stack": "amorphous HfO₂ on amorphous In₃GaZn₂O₈", "series": ["the passivants of one O vacancy (at O221, a vacancy of O) in a stack of amorphous HfO₂ on amorphous In₃GaZn₂O₈, by the passivant", "F at the O vacancy of amorphous HfO₂ in a stack of amorphous HfO₂ on amorphous In₃GaZn₂O₈, by its depth at interface 1, amorphous In₃GaZn₂O₈ under amorphous HfO₂", "F, at the vacancy that O221 leaves in a stack of amorphous HfO₂ on amorphous InGa₃Zn₂O₈, and in stacks made from the same glass, by the channel's share of In among In and Ga"], "model": "The clean cell has 260 atoms and is 11.0 × 11.0 Å in the plane. It repeats 14 Å of amorphous In₃GaZn₂O₈ and 12 Å of amorphous HfO₂, with no vacuum. The periodic stack has 14 Å of amorphous In₃GaZn₂O₈ and 12 Å of amorphous HfO₂, with two abrupt interfaces and no hydrogen. Both glasses were melted and quenched together, with walls to keep their cations from mixing, on the learned potential NEP89, and then annealed on the learned potential PET-MAD, while a restraint kept the layers from polarising along the normal. This one was chosen from 8 that r²SCAN relaxed, by their energies, gaps, built-in fields and odd coordinations. It was quenched as InGaZnO₄, and In then replaced half of the Ga, evenly in depth and on the sites with more neighbours. r²SCAN aged it by keeping whichever of 812 local disturbances lowered it, and relaxed its atoms and its period at a fixed area. The glass rearranged on that replacement, with atoms moving by up to 2.3 Å, so a site may have other neighbours than in the InGaZnO₄ stack. The disorder of so small a cell leaves a built-in field of about 0.4 V/nm in the amorphous In₃GaZn₂O₈, in r²SCAN. It is one model of many possible local structures.", "method": "Plane-wave PAW DFT in our DFT code, with waves that fade out about a cutoff of 510 eV and end at 561, the one k-point (¼, ¼, ¼) and 0.01 eV of Gaussian smearing. The meta-GGA r²SCAN and the screened hybrid HSE06 each relaxed all the atoms, at a fixed lattice. The learned potential PET-MAD, which knows no charge, relaxed 34 starts of the bare defect and 44 with the passivant, and proposed their forms. Rough neutral single points, and then the relaxed states' orbitals, suggested which charges could be stable with the Fermi level between about -0.5 and 3.9 eV on HSE06's scale below. No charge past ±4 was tried, nor past ±2 in a cell that differs from the clean one only by an O atom or an added H. r²SCAN relaxed the likeliest forms, and any that were built by rule, with the charge +2, +1 or 0 when bare and +1, 0 or −1 with the passivant. In each charge that the bare defect or the passivated one held, it also relaxed any new form among the lowest two that another learned potential found from those forms and 32 or more distortions. For the bare and the passivated defect that search had two rounds, whose starts and forms are counted together, repeats included. The second had more and other distortions, and handed up to twice as many forms to r²SCAN. HSE06 relaxed the lowest of them, and further starts. Each charge's lowest state was then solved again with a free spin and a search for lower electronic states. A charge counts only if it stays at the defect, and its periodic images are removed by this study's own solution of Komsa and Pasquarello's model for layered dielectrics. The single points are only of the charges that HSE06 holds. So small a cell can't show a shallow level. A layer's band edges are calculated apart, in the same functional on a k-mesh, and lined up by the potential at its inner atoms. They are the bulk material's, and lack a thin layer's confinement, though a monolayer's are those of the lone sheet. A crystal's have r²SCAN's shift from spin–orbit coupling, which nothing else has, and a glass's lie in the tails of its bands. No energy has vibrations or temperature.", "known_errors": "Against 10 measured activation energies of H₂'s reaction with dangling bonds and of the H's loss, with zero-point terms, HSE06 was 0.35 eV off on average (16% of their size). That missed our marks, but beat predicting no change between like cases. The others' mean misses were: HISS 0.36 eV (17%), r²SCAN 0.39 eV (18%). At the Si and Ge of a channel, its barriers counted from H₂ in the gas were on average 0.33 eV too low (21%), and its energies to free an H atom 0.48 eV too high (18%). Some of the measured barriers count from H₂ dissolved in the oxide, which could move that first error by 0.1 eV (6%) either way. Those are all in Si, SiGe, SiC or SiO₂, and no other material's, passivant's or step's energy was checked. r²SCAN's anharmonic X–H stretches were on average 2.6% from 12 measured ones, some of them on free surfaces. That failed our check, as it did no better between like cases than predicting no change. Against 10 measured levels of dangling bonds at Si and SiC under SiO₂, HSE06 was 0.58 eV off on average (28% of the gap). That failed our check, as it did no better between like cases than predicting no change. On Si its +1/0 levels were on average 0.31 eV too low (28%), and its 0/−1 levels 0.13 eV too high (12%). On SiC those of a C adatom over a second-layer C, which may not be the measured centre, were 2.01 eV too high (62%). Against 46 measured levels of main-group defects in bulk crystals, placed in the middle of such stacks' channels, HSE06 gave a value for 43, and was 0.13 eV off on average (7% of the gap). That missed our marks, but beat predicting no change between like cases. Against 24 measured levels of transition metals placed likewise, HSE06 was 0.18 eV off on average (13% of the gap). That passed our check. Against 9 measured levels in insulators, which are less surely assigned, HSE06 gave a value for 7, and was 0.54 eV off on average (8% of the insulator's calculated gap), mostly too low. That missed our marks, but beat predicting no change between like cases. Against 36 measured valence offsets at insulators, HSE06 was 0.73 eV off on average (36% of their size), mostly too low. That missed our marks, but beat predicting no change between like cases. HSE06's isotropic hyperfine couplings were a median of 22% from 9 measured ones. That missed our marks, but beat predicting no change between like cases. A 4×4 k-mesh moved r²SCAN's formation energies of seven defects by up to 0.03 eV (about 1%) in a stack on Si that is 12 Å wide, and a Si vacancy's by 0.18 eV (about 5%) in one of 11 Å. The search for forms had one round unless the method says two, and it can miss a lower one, above all in a glass. After one round, a harder search put some charge over 0.1 eV lower in r²SCAN in 18 of 70 random defects, by 0.55 eV on average (19% of those formation energies) and up to 1.3. After two, a third round did so in 8 of 50 others, by 0.47 eV on average (23% of those formation energies) and up to 1.0. A state with fewer than two unpaired electrons had our DFT code's light search for lower electronic states, and its standard one lowered none of 180 such states. In 139 defects, VASP's r²SCAN levels on the same structures differed by 0.02 eV on average (0.8% of the first layer's HSE06 gap). In 73 cases drawn at random, a wider search from another seed found a passivated form over 0.1 eV lower in r²SCAN for 21, by up to 3.44 eV (74% of its binding energy). In 69 cases, VASP's r²SCAN binding energy on the same structures differed by 0.03 eV on average (0.5%).", "notes": ["The lone interstitial: In HSE06's charge −1 it brings the new bonds O92–Hf180, Hf165–F261, Hf166–O254, Hf167–F261 and Hf172–F261. Charge +1 is lower in part of the gap, with holes in a new bond between two of the stack's anions beside the F. At the valence edge only the ion is used, since such a glass can trap holes in that way by itself.", "Where a charge has rebonded, that goes into its binding and reaction energies too.", "Bare: In HSE06's charge +2 every held start rebonded, so that the defect left the site at which it was made, or spread into the glass.", "Bare: No vacancy was annealed. An ionic glass can close up around an ionised one, so charge +2 may reach lower forms, which would raise its levels. In two bulk cells of amorphous IGZO, anneals gained 0.5 to 0.9 eV, though much of that may have been the glass's own ageing.", "Bare: None of the other charges that were tried gave HSE06 a deep level in that range. This cell can't show a shallow level.", "Bare: The defect may have further levels in its own layer's wider gap, since a charge whose orbital lies in the bands of amorphous In₃GaZn₂O₈ can't be kept on it here.", "With the passivant: None of the other charges that were tried gave HSE06 a deep level in that range. This cell can't show a shallow level.", "With the passivant: The defect may have further levels in its own layer's wider gap, since a charge whose orbital lies in the bands of amorphous In₃GaZn₂O₈ can't be kept on it here."], "conventions": "Edges, levels and orbitals count from each functional's own valence edge of amorphous In₃GaZn₂O₈, where that layer comes nearest to the bare defect, though a lone interstitial inside that layer counts from the edge at its own place. A built-in field makes that edge vary with depth, which moves any energy that changes the charge. A binding energy is what it takes to remove the passivant, and a reaction energy is negative where passivation gives energy off. An energy at an edge or at mid-gap has the Fermi level there in amorphous In₃GaZn₂O₈, and each defect in its lowest held charge. Atoms keep their numbers in the clean stack, added ones follow those, and z runs across the layers. Each near atom is at its periodic image nearest the defect, so a bond may cross the cell's edge. An IAO charge is an atom's charge in our DFT code's intrinsic atomic orbitals.", "band_edges_eV": {"HSE06": {"amorphous In₃GaZn₂O₈": {"valence": 0.0, "conduction": 2.26}, "amorphous HfO₂": {"valence": -0.46, "conduction": 5.09}}, "HISS": {"amorphous In₃GaZn₂O₈": {"valence": 0.0, "conduction": 3.19}, "amorphous HfO₂": {"valence": -0.51, "conduction": 5.85}}, "TASK": {"amorphous In₃GaZn₂O₈": {"valence": 0.0, "conduction": 2.07}, "amorphous HfO₂": {"valence": -0.64, "conduction": 4.67}}, "r²SCAN": {"amorphous In₃GaZn₂O₈": {"valence": 0.0, "conduction": 1.18}, "amorphous HfO₂": {"valence": -0.56, "conduction": 3.88}}}, "binding_energy_eV": {"against a free F atom": {"at the valence edge": {"HSE06": 3.13, "HISS": 2.84, "r²SCAN": 4.29}, "at mid-gap": {"HSE06": 4.27, "HISS": 4.43, "r²SCAN": 4.88}, "at the conduction edge": {"HSE06": 5.4, "HISS": 6.02, "r²SCAN": 5.48}}, "against interstitial F, as found at one place 5.7 Å into the amorphous HfO₂": {"at the valence edge, with that as the fluoride ion": {"HSE06": 1.19, "r²SCAN": 1.2}, "at mid-gap, with that as the fluoride ion": {"HSE06": 1.19, "r²SCAN": 1.2}, "at the conduction edge, with that as the fluoride ion": {"HSE06": 1.19, "r²SCAN": 1.2}}}, "reaction_energy_at_mid-gap_eV": {"exchanging atoms with F₂ molecules": {"HSE06": -3.49, "HISS": -3.78, "r²SCAN": -4.03}, "from HF, giving off 1/2 H₂": {"HSE06": -0.58, "HISS": -0.74, "r²SCAN": -1.21}}, "effect on the gap of amorphous In₃GaZn₂O₈": {"bare, it has the charge +2 across the gap, as a fixed charge or an ionised donor; with the passivant, it has the charge +1 across the gap, as a fixed charge or an ionised donor": ["HSE06", "HISS", "r²SCAN"]}, "lowest_held_charges_as_the_Fermi_level_rises_through_that_gap": {"bare": {"HSE06": ["+2"], "HISS": ["+2"], "TASK": ["+2"], "r²SCAN": ["+2"]}, "passivated": {"HSE06": ["+1"], "HISS": ["+1"], "r²SCAN": ["+1"]}}, "charge_transition_levels_eV": {"bare": "No deep level was found.", "passivated": "No deep level was found."}, "agreement_of_the_functionals": {"spread_of_the_binding_energy_at_mid-gap": "0.61 eV, or 14% of HSE06's binding energy", "all_give_the_reaction_with_the_elements_one_sign": true, "all_give_one_effect_on_the_gap": true}, "bare_at_mid-gap_in_HSE06": [{"charge": "+2", "net_spin_moment_mu_B": 0, "atoms": [{"atom": "Hf164", "bonds_angstrom": {"O88": 2.019, "O117": 2.023, "O248": 2.119, "O201": 2.185, "O73": 2.213, "O198": 2.215}, "iao_charge": 1.6, "iao_charge_in_the_clean_stack": 1.53}, {"atom": "Hf167", "bonds_angstrom": {"O92": 1.914, "O254": 2.021, "O201": 2.07, "O139": 2.156, "O243": 2.2, "O246": 2.27}, "iao_charge": 1.5, "iao_charge_in_the_clean_stack": 1.5}, {"atom": "In5", "bonds_angstrom": {"O250": 2.009, "O249": 2.066, "O105": 2.069, "O191": 2.269}, "bond_angles_degrees": [79.3, 83.5, 93.6, 111.8, 131.4, 141.2], "iao_charge": 1.2, "iao_charge_in_the_clean_stack": 1.2}, {"atom": "O195", "bonds_angstrom": {"In2": 2.155, "Hf143": 2.165, "In15": 2.173, "Hf144": 2.531}, "bond_angles_degrees": [82.7, 89.2, 93.5, 104.4, 114.7, 140.6], "iao_charge": -0.83, "iao_charge_in_the_clean_stack": -0.85}, {"atom": "Hf172", "bonds_angstrom": {"O232": 1.988, "O89": 2.003, "O97": 2.016, "O187": 2.016, "O243": 2.163}, "iao_charge": 1.57, "iao_charge_in_the_clean_stack": 1.57}, {"atom": "O201", "bonds_angstrom": {"Hf167": 2.07, "Hf164": 2.185, "Hf174": 2.219}, "bond_angles_degrees": [96.0, 125.4, 127.1], "iao_charge": -0.82, "iao_charge_in_the_clean_stack": -0.81}, {"atom": "Hf173", "bonds_angstrom": {"O136": 1.933, "O210": 2.036, "O229": 2.172, "O243": 2.178, "O139": 2.212, "O89": 2.278, "O64": 2.642}, "iao_charge": 1.51, "iao_charge_in_the_clean_stack": 1.53}], "distances_across_the_defect_angstrom": {"Hf164–Hf167": 3.78}, "new_bonds_angstrom": {"Hf144–O195": 2.53, "Hf164–O201": 2.18}, "broken_bonds_angstrom": {"In5–O195": 3.06, "Hf172–O201": 3.89, "Hf173–O201": 3.76}, "largest_move_of_a_host_atom_angstrom": {"within 5 Å": 1.47, "beyond": 0.44}, "included_correction_for_periodic_images_eV": 0.16}], "passivated_in_HSE06": [{"charge": "+1", "net_spin_moment_mu_B": 0, "atoms": [{"atom": "F261", "bonds_angstrom": {"Hf164": 2.028, "Hf167": 2.134}, "bond_angles_degrees": [142.8], "iao_charge": -0.46}], "new_bonds_angstrom": {"Hf164–F261": 2.03, "Hf167–F261": 2.13}, "largest_move_of_a_host_atom_angstrom": {"within 5 Å": 0.16, "beyond": 0.07}, "included_correction_for_periodic_images_eV": 0.05, "near_atoms_angstrom": {"F261": [0.0, 0.0, 0.0], "Hf164": [1.2, 1.22, -1.09], "Hf167": [-0.73, -2.0, 0.11], "O254": [-1.62, -1.18, 1.77], "O201": [-1.13, -1.48, -1.93], "O198": [-0.59, 2.46, -0.94], "O92": [0.93, -2.3, 1.1], "O88": [2.64, -0.23, -1.13], "O126": [0.47, 0.36, 3.01], "O131": [-2.3, 1.64, 1.28], "O202": [2.77, -0.35, 1.37], "O117": [1.05, 0.56, -3.0], "O248": [2.43, 2.31, 0.12], "Hf176": [-1.56, 0.62, 2.9], "Hf166": [1.57, -1.35, 2.68], "Hf174": [-0.1, -1.0, -3.6], "O139": [0.01, -3.67, -1.01]}}], "higher_forms_with_the_passivant": {"charge +1": {"r²SCAN": [{"eV_higher": 0.92, "net_spin_moment_mu_B": 0, "new_bonds_angstrom": {"Zn60–O213": 2.22, "O88–Hf167": 1.98, "O88–Hf174": 2.35, "Hf164–F261": 2.07, "Hf176–F261": 2.25}, "broken_bonds_angstrom": {"O88–Hf163": 4.38, "O88–Hf178": 3.91}}]}}, "charges_tried_and_not_held_with_the_passivant": {"HSE06": {"0": "an electron lay in the stack's own empty states, wholly or in part"}, "r²SCAN": {"0": "an electron lay in the stack's own empty states, wholly or in part", "−1": "an electron lay in the stack's own empty states, wholly or in part"}}, "run_times": ["r²SCAN relaxation in our DFT code, 30 runs (259 to 261 atoms): 135 to 1,412 s each on 16 vCPUs (AMD EPYC, Intel Xeon).", "search of the defect's forms with the learned potential PET-MAD, 6 runs (259 to 261 atoms): 154 to 531 s each on 16 vCPUs (AMD EPYC, Intel Xeon).", "r²SCAN single point with a search for lower states in our DFT code, 5 runs (259 to 261 atoms): 209 to 566 s each on 32 vCPUs (AMD EPYC, Intel Xeon).", "r²SCAN rough single points on the proposed forms in our DFT code, 8 runs (259 to 261 atoms): 47 to 284 s each on 16 vCPUs (AMD EPYC, Intel Xeon).", "relaxations with a learned potential, and not DFT, 7 runs (259 to 261 atoms): 6 to 11 s each on one shared H100.", "HSE06 relaxation in our DFT code, 3 runs (259 to 260 atoms): 25 to 42 s each on one H200.", "HSE06 single point with a search for lower states in our DFT code (260 atoms): 1,199 s on 32 vCPUs (AMD EPYC).", "HSE06 single point with a search for lower states in our DFT code (259 atoms): 59 s on one H200.", "HISS single point with a search for lower states in our DFT code (259 atoms): 78 s on one H200.", "HISS single point with a search for lower states in our DFT code (260 atoms): 1,479 s on 32 vCPUs (AMD EPYC).", "TASK single point with a search for lower states in our DFT code, 2 runs (259 to 260 atoms): 177 to 264 s each on 32 vCPUs (AMD EPYC, Intel Xeon).", "HSE06 relaxation in our DFT code, 7 runs (260 to 261 atoms): 322 to 4,848 s each on 32 vCPUs (AMD EPYC, AMD EPYC 9755, Intel Xeon).", "HSE06 single point with a search for lower states in our DFT code, 3 runs (260 to 261 atoms): 66 to 69 s each on one H100.", "HISS single point with a search for lower states in our DFT code (260 atoms): 102 s on one H100.", "r²SCAN relaxation in our DFT code (260 atoms): 15 s on one H100.", "HSE06 relaxation in our DFT code (261 atoms): 24 s on one H100."]}